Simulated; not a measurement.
{"formula": "ZnRh3O6", "space_group": "Cmmm", "property": "a calculation that gave no result", "of": {"calculation": "magnetocrystalline anisotropy", "settings": {"functional": "r2SCAN", "self-consistent": false}}, "method": {"name": "magnetocrystalline anisotropy, for the crystal as relaxed in r²SCAN", "program": "dft"}, "notes": ["The remaining notes are on the crystal's structure and ground state.", "Without a U, r²SCAN can turn an insulating oxide or halide with moments into a metal.", "r²SCAN can give a metal moments that are too large, or that the real one lacks, and can choose the wrong order."], "caution": "The crystal's structure or ground state is in some doubt; see the notes after the results.", "structure": {"cell": {"a": 7.162, "b": 9.987, "c": 3.055}, "sites": [["Zn", "2a", 0, 0, 0], ["Rh", "2b", 0.5, 0, 0], ["Rh", "4f", 0.25, 0.25, 0.5], ["O", "4j", 0, 0.1445, 0.5], ["O", "8p", 0.1862, 0.3647, 0]], "relaxed_in": "r²SCAN", "starting_structure": "a calculated one from the Alexandria database"}, "ground_state": {"method": "r²SCAN", "program": "dft", "energy_above_hull_meV_per_atom": 100, "magnetic_order": "ferromagnetic", "kind_of_order_is_decided_in_this_method": false}, "notes_on_the_results": {"notes": ["The anisotropy is not settled, since the spins' response to spin–orbit coupling could not be solved.", "The remaining notes are on the crystal's structure and ground state.", "The magnetic order is undecided, since the lowest states are too close to rank with confidence."]}, "run_times": {"this_calculation": ["r²SCAN single point with force-theorem magnetic anisotropy, stopped by an error (10 atoms, 432 k-points, spin-polarised): 35 s on 16 vCPUs (AMD EPYC)."]}}